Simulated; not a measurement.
{"formula": "CaRhO3", "space_group": "P6_322", "property": "band gap", "method": {"name": "HSE06, without phonons or spin–orbit coupling", "program": "dft", "known_error": "In our tests HSE06 left no gap in two magnets that are measured to have one of about 1 eV or more."}, "notes": ["The calculation keeps the crystal's symmetry, so it could miss a gap that needs orbitals or charges to order, or atoms to pair.", "Spin–orbit coupling, which is left out, can open a gap in a partly filled 4d or 5d shell.", "An atomic sphere holds only a third to three quarters of a 4d or 5d ion's spin.", "The remaining notes are on the crystal's structure and ground state.", "Without a U, r²SCAN can turn an insulating oxide or halide with moments into a metal.", "r²SCAN can give a metal moments that are too large, or that the real one lacks, and can choose the wrong order."], "caution": "The crystal's structure or ground state is in some doubt; see the notes after the results.", "values": {"band_gap_eV": 0.0, "sizes_of_the_largest_moments_within_atomic_spheres_μB": {"Rh": 0.57, "O": 0.11}}, "structure": {"cell": {"a": 5.453, "c": 5.191}, "sites": [["Ca", "2c", "1/3", "2/3", 0.25], ["Rh", "2b", 0, 0, 0.25], ["O", "6g", 0.7205, 0, 0]], "relaxed_in": "r²SCAN", "starting_structure": "a calculated one from the Alexandria database"}, "ground_state": {"method": "r²SCAN", "program": "dft", "energy_above_hull_meV_per_atom": 63, "band_gap_eV": 0.0, "magnetic_order": "antiferromagnetic", "kind_of_order_is_decided_in_this_method": false}, "notes_on_the_results": {"notes": ["The valence and conduction bands overlap, by at least 0.58 eV.", "The remaining notes are on the crystal's structure and ground state.", "The crystal lies 63 meV per atom above another structure of this formula, one from the Materials Project in space group Cmcm.", "The magnetic order is undecided, since the lowest states are too close to rank with confidence.", "The ground state leaves out spin–orbit coupling, which is strong on Rh, and can change or remove the moments, and with them the order and any gap."]}, "run_times": {"this_property": ["HSE06 single point with band energies (20 atoms, 64 k-points, bands at 4 k-points, spin-polarised): 2.1 min on 16 vCPUs (AMD EPYC).", "HSE06 single point with band energies (20 atoms, 64 k-points, bands at 4 k-points, spin-polarised): 2.1 min on 32 vCPUs (Intel Xeon).", "PBEsol+U single point, 6 runs (20 atoms, 8 k-points, spin-polarised): 9 to 11 s each on 4 vCPUs, summing to 59 s.", "PBEsol+U search for the lowest filling of the orbitals (20 atoms, 8 k-points, spin-polarised, light settings): 2.5 min on 4 vCPUs (Intel Xeon).", "Together these used 1.9 vCPU-hours."]}}